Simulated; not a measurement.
{"formula": "CsK2Au3As2", "space_group": "R-3m", "property": "Bader charges", "method": {"name": "r²SCAN+rVV10, with Bader's analysis of the density", "program": "our DFT code", "known_error": "In our tests on over 100 crystals, our DFT code's and VASP's mean charges of an element differed by 0.01 e in the median, and by about 0.3 e at most, in perchlorates, where our DFT code's match a calculation with all the electrons."}, "notes": ["A Bader charge is not an oxidation state: in a salt it's usually smaller, and in an alloy it also counts how the atoms share the space.", "Our own script averages the atoms' charges, and gives any maximum of the density on a bond between two like atoms of a non-metal or metalloid to those atoms.", "The values leave out spin–orbit coupling.", "The remaining notes are on the crystal's structure and ground state.", "The gap in r²SCAN+rVV10 is typically 20 to 30% too narrow, by our tests.", "With spin–orbit coupling a gap in r²SCAN+rVV10 is usually too narrow, so it needn't be nearer the real one than the gap without."], "values": {"mean_charges_e": {"Cs": 0.74, "K": 0.79, "Au": -0.39, "As": -0.57}, "mean_basin_volumes_Å3": {"Cs": 36.9, "K": 20.9, "Au": 27.1, "As": 32.2}}, "structure": {"cell": {"a": 6.143, "c": 20.599}, "sites": [["Cs", "3a", 0, 0, 0], ["K", "6c", 0, 0, 0.4154], ["Au", "9d", 0.5, 0, 0.5], ["As", "6c", 0, 0, 0.2528]], "relaxed_in": "r²SCAN+rVV10", "starting_structure": "a calculated one, made by putting other elements into a structure from the Materials Project or the Crystallography Open Database and relaxing it with the learned potential PET-OMat"}, "ground_state": {"method": "r²SCAN+rVV10", "program": "our DFT code", "energy_above_hull_meV_per_atom": 0, "magnetic_order": "none"}, "run_times": {"this_property": ["Our DFT code, r²SCAN+rVV10 single point with Bader charges (8 atoms, 196 k-points): 33 s on 4 vCPUs (Intel Xeon)."]}}